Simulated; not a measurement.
{"formula": "C32H16GeI4N8", "space_group": "P-1", "property": "electric field gradients and quadrupole couplings", "method": {"name": "r²SCAN+rVV10", "program": "dft", "known_error": "In our tests on 74 crystals, 83 quadrupole couplings of various elements lay typically 10% from the measured ones, and within 25% four times in five, though small ones can be far off."}, "notes": ["The gradients are for atoms at rest. Vzz is the tensor's principal value of largest size. A coupling is the size of eQVzz/h, for the isotope's tabulated quadrupole moment Q (Stone, IAEA, INDC(NDS)-0833, 2021). A site's number counts its element's sites in the structure's order.", "Spin–orbit coupling is left out, which can move the gradients at and beside I. In our tests it moved some heavy elements' by next to nothing, and Bi's in Bi₂Se₃ by over half.", "Our tests had no ²H, and no ¹⁴N in a molecule. Where water or a CH₃, NH₃ or NH₄ group turns, a measured coupling is an average, and can be far smaller."], "caution": "Some of these results are doubtful; see the notes after them.", "values": {"sites": {"Ge": {"Vzz_1e21_V_per_m2": 8.09, "asymmetry": 0.09, "isotope": "73Ge", "quadrupole_coupling_size_MHz": 38.3, "highest_NQR_line_MHz": 6.38}, "C1": {"Vzz_1e21_V_per_m2": 2.4, "asymmetry": 0.52}, "C2": {"Vzz_1e21_V_per_m2": 3.2, "asymmetry": 0.06}, "C3": {"Vzz_1e21_V_per_m2": 3.19, "asymmetry": 0.15}, "C4": {"Vzz_1e21_V_per_m2": -2.51, "asymmetry": 0.46}, "C5": {"Vzz_1e21_V_per_m2": 2.36, "asymmetry": 0.53}, "C6": {"Vzz_1e21_V_per_m2": -2.5, "asymmetry": 0.44}, "C7": {"Vzz_1e21_V_per_m2": 3.09, "asymmetry": 0.05}, "C8": {"Vzz_1e21_V_per_m2": 3.2, "asymmetry": 0.15}, "C9": {"Vzz_1e21_V_per_m2": -2.49, "asymmetry": 0.46}, "C10": {"Vzz_1e21_V_per_m2": -2.53, "asymmetry": 0.44}, "C11": {"Vzz_1e21_V_per_m2": 2.36, "asymmetry": 0.53}, "C12": {"Vzz_1e21_V_per_m2": 2.37, "asymmetry": 0.52}, "C13": {"Vzz_1e21_V_per_m2": 3.05, "asymmetry": 0.16}, "C14": {"Vzz_1e21_V_per_m2": 3.16, "asymmetry": 0.17}, "C15": {"Vzz_1e21_V_per_m2": 3.21, "asymmetry": 0.02}, "C16": {"Vzz_1e21_V_per_m2": 3.32, "asymmetry": 0.07}, "N1": {"Vzz_1e21_V_per_m2": 3.69, "asymmetry": 0.99, "isotope": "14N", "quadrupole_coupling_size_MHz": 1.82, "highest_NQR_line_MHz": 1.82}, "N2": {"Vzz_1e21_V_per_m2": -3.76, "asymmetry": 0.99, "isotope": "14N", "quadrupole_coupling_size_MHz": 1.86, "highest_NQR_line_MHz": 1.85}, "N3": {"Vzz_1e21_V_per_m2": -9.1, "asymmetry": 0.02, "isotope": "14N", "quadrupole_coupling_size_MHz": 4.5, "highest_NQR_line_MHz": 3.39}, "N4": {"Vzz_1e21_V_per_m2": -9.15, "asymmetry": 0.03, "isotope": "14N", "quadrupole_coupling_size_MHz": 4.52, "highest_NQR_line_MHz": 3.43}, "H1": {"Vzz_1e21_V_per_m2": 2.86, "asymmetry": 0.05, "isotope": "2H", "quadrupole_coupling_size_MHz": 0.197, "highest_NQR_line_MHz": 0.151}, "H2": {"Vzz_1e21_V_per_m2": 2.86, "asymmetry": 0.04, "isotope": "2H", "quadrupole_coupling_size_MHz": 0.198, "highest_NQR_line_MHz": 0.15}, "H3": {"Vzz_1e21_V_per_m2": 2.86, "asymmetry": 0.05, "isotope": "2H", "quadrupole_coupling_size_MHz": 0.198, "highest_NQR_line_MHz": 0.151}, "H4": {"Vzz_1e21_V_per_m2": 2.82, "asymmetry": 0.04, "isotope": "2H", "quadrupole_coupling_size_MHz": 0.195, "highest_NQR_line_MHz": 0.148}, "H5": {"Vzz_1e21_V_per_m2": 2.85, "asymmetry": 0.04, "isotope": "2H", "quadrupole_coupling_size_MHz": 0.197, "highest_NQR_line_MHz": 0.15}, "H6": {"Vzz_1e21_V_per_m2": 2.81, "asymmetry": 0.04, "isotope": "2H", "quadrupole_coupling_size_MHz": 0.194, "highest_NQR_line_MHz": 0.148}, "H7": {"Vzz_1e21_V_per_m2": 2.82, "asymmetry": 0.05, "isotope": "2H", "quadrupole_coupling_size_MHz": 0.195, "highest_NQR_line_MHz": 0.149}, "H8": {"Vzz_1e21_V_per_m2": 2.85, "asymmetry": 0.06, "isotope": "2H", "quadrupole_coupling_size_MHz": 0.197, "highest_NQR_line_MHz": 0.15}, "I1": {"Vzz_1e21_V_per_m2": 39.9, "asymmetry": 0.67, "Vzz_axis": "towards a neighbouring Ge", "isotope": "127I", "quadrupole_coupling_size_MHz": 663, "highest_NQR_line_MHz": 185}, "I2": {"Vzz_1e21_V_per_m2": 123, "asymmetry": 0.02, "Vzz_axis": "towards a neighbouring I", "isotope": "127I", "quadrupole_coupling_size_MHz": 2054, "highest_NQR_line_MHz": 616}}}, "structure": {"cell": {"a": 7.504, "b": 8.564, "c": 12.369, "alpha": 80.88, "beta": 75.36, "gamma": 81.63}, "sites": [["Ge", "1a", 0, 0, 0], ["C", "2i", 0.0117, 0.1702, 0.2974], ["C", "2i", 0.0362, 0.7055, 0.5381], ["C", "2i", 0.0397, 0.1646, 0.4047], ["C", "2i", 0.0597, 0.0537, 0.2196], ["C", "2i", 0.0822, 0.6959, 0.7532], ["C", "2i", 0.0891, 0.7312, 0.8621], ["C", "2i", 0.1316, 0.5716, 0.5883], ["C", "2i", 0.1533, 0.5634, 0.6974], ["C", "2i", 0.1788, 0.8025, 0.1724], ["C", "2i", 0.1852, 0.6697, 0.0286], ["C", "2i", 0.2664, 0.6442, 0.1971], ["C", "2i", 0.2689, 0.561, 0.1077], ["C", "2i", 0.3386, 0.5717, 0.2881], ["C", "2i", 0.3418, 0.4025, 0.1068], ["C", "2i", 0.4084, 0.4124, 0.2881], ["C", "2i", 0.41, 0.3292, 0.1988], ["N", "2i", 0.0037, 0.8836, 0.8756], ["N", "2i", 0.1333, 0.8148, 0.0696], ["N", "2i", 0.1452, 0.9112, 0.2412], ["N", "2i", 0.1671, 0.6316, 0.9334], ["H", "2i", 0.0219, 0.7082, 0.4527], ["H", "2i", 0.1174, 0.0627, 0.4417], ["H", "2i", 0.1889, 0.4722, 0.5409], ["H", "2i", 0.2246, 0.4596, 0.7372], ["H", "2i", 0.3403, 0.638, 0.3555], ["H", "2i", 0.3438, 0.3391, 0.0372], ["H", "2i", 0.4659, 0.205, 0.202], ["H", "2i", 0.4638, 0.35, 0.358], ["I", "2i", 0.3291, 0.114, 0.881], ["I", "2i", 0.4362, 0.0466, 0.6077]], "relaxed_in": "r²SCAN+rVV10", "starting_structure": "a measured one from the Crystallography Open Database"}, "ground_state": {"method": "r²SCAN+rVV10", "program": "dft", "energy_above_hull_meV_per_atom": 242, "magnetic_order": "none"}, "notes_on_the_results": {"notes": ["By Löwdin's projections, I1's p orbital along the axis of Vzz holds 1.56 electrons, and the two across it 1.88 each on average; I2's p orbital along the axis of Vzz holds 1.16 electrons, and the two across it 1.97 each on average. These counts move charge from anions to cations, so they compare only between sites with like neighbours, and to about 0.03 electron. In our tests such counts followed large changes of a gradient, but not always those of about 10%.", "Where the asymmetry is near 1, Vzz's sign and axis say little.", "The remaining notes are on the crystal's structure and ground state.", "In our tests on crystals of molecules, so narrow a gap in r²SCAN+rVV10 was typically 25 to 40% narrower than HSE06's, which may itself be too narrow."]}, "run_times": {"this_property": ["r²SCAN+rVV10 single point with electric field gradients (61 atoms, 60 k-points): 53 s on 16 vCPUs (Intel Xeon).", "r²SCAN+rVV10 single point (61 atoms, 60 k-points): 92 s on 16 vCPUs (Intel Xeon).", "Together these used 39 vCPU-minutes."]}}